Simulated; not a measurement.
{"formula": "K2GeSe3", "space_group": "P-1", "property": "point defect", "of": {"defect": "F on Se's site", "site": ["Se", "2i", 0.3708, 0.8132, 0.921]}, "method": {"name": "HSE06 supercell at one k-point, with the atoms held where r²SCAN+rVV10 left them after a search in PBEsol, and corrected for its size", "program": "VASP 6.6.1, with our DFT code for the band gap and the permittivities, and pydefect 0.10.1 for the correction", "known_error": "Twenty donors' levels were 0.13 eV from measured ones on average, but the eight deeper than 0.1 eV were 0.3 off and the worst 1.2."}, "notes": ["Only the nearest neighbours are listed, so longer bonds may be left out.", "The remaining notes are on the crystal's structure and ground state.", "The gap in r²SCAN+rVV10 is typically 20 to 30% too narrow, by our tests."], "caution": "Some of these results are doubtful; see the notes after them.", "structure": {"cell": {"a": 6.811, "b": 7.371, "c": 8.497, "alpha": 74.47, "beta": 72.64, "gamma": 66.77}, "sites": [["K", "2i", 0.1004, 0.2023, 0.1176], ["K", "2i", 0.3563, 0.5368, 0.3146], ["Ge", "2i", 0.3594, 0.0596, 0.6872], ["Se", "2i", 0.1564, 0.3874, 0.716], ["Se", "2i", 0.2761, 0.9552, 0.4705], ["Se", "2i", 0.3708, 0.8132, 0.921]], "relaxed_in": "r²SCAN+rVV10", "starting_structure": "a calculated one from the Materials Project"}, "values": {"host_band_gap_eV": 2.67, "stable_charges": null, "transition_levels": [{"charges": "+1/-1", "above_valence_band_eV": null, "below_conduction_band_eV": null}]}, "ground_state": {"method": "r²SCAN+rVV10", "program": "our DFT code", "energy_above_hull_meV_per_atom": 0, "magnetic_order": "none"}, "notes_on_the_results": {"notes": ["Charges from +1 to −1 were calculated, in a supercell of 48 atoms whose images lie 11.6 Å apart. There, at one mean-value k-point, away from Γ, VASP relaxed twelve defect structures with PBEsol, and then, with r²SCAN+rVV10, the best at each charge that the defect held. A relaxation stops, often at its first step in the second functional, once it is predicted to gain under 4 meV more in the first or 8 meV in the second, and that gain is counted. One that runs out of steps may have up to 50 meV left. The size correction (after Kumagai and Oba) uses a static permittivity of 6.7 to 8.1 by axis. Of three sites it is on the one that is lowest at a charge of +1, by 0.05 and 0.47 eV in PBEsol. Its other charges were started only there, and on another site its levels may differ.", "VASP then ran HSE06 on four of the defect's structures and on the perfect cell, with the atoms held. Those are the states that were stable in r²SCAN or might become so, and the hybrid hasn't tested any other charge. The valence-band top is the perfect cell's highest level, moved by r²SCAN's step from its k-point to the true top, and the gap of 2.7 eV is HSE06's by our DFT code.", "As the Fermi level rises through the gap, the defect's charge seems to go from +1 to −1. (+1/−1) isn't settled: at a charge of 0, the study in r²SCAN, with self-interaction taken out, traps its electron, and the hybrid binds it less than that study does, and by under 0.6 eV if at all, on a structure from that study. Whatever that state's energy, the charges +1 and −1 cross 1.86 eV above the valence-band top and 0.81 eV below the conduction-band bottom, so the donor level is at least that deep. The charge of −1 may not be stable at all, since the state at a charge of 0 may lie lower.", "Counting from the valence-band top, the study from r²SCAN+rVV10's energies, in the same gap, has (+1/0) at 1.66 eV; (0/−1) at 1.82 eV. That study's energy at a charge of 0 isn't plain r²SCAN's, whose self-interaction tends to spread a carrier. The trapped electron's energy is taken from its orbital, as calculated in the same structure without that carrier. Not all of that study's levels are settled.", "At a charge of +1, it has 1 Ge at 1.85 Å, where Se had 1 Ge at 2.30 Å and 1 K at 3.30 Å (of which 1 K is now 3.50 Å away), and lies 0.9 Å off the site. At a charge of −1, it has 4 K at 2.57 to 3.47 Å and 1 Ge at 2.89 Å, where Se had 1 Ge at 2.30 Å and 1 K at 3.30 Å, and lies 1.1 Å off the site.", "With self-interaction taken out, the study in r²SCAN traps an electron 1.01 eV from the conduction-band bottom, at a charge of 0. Methods can differ by half an eV or more on such a carrier, even on one structure.", "These further numbers aren't settled. A state at a charge of 0 isn't counted, since a carrier is bound less than in r²SCAN with its self-interaction taken out. If it is counted, then by HSE06's own states, at +1, 0 and −1, the metastable (+1/0) lies 0.55 eV below the conduction-band bottom.", "HSE06 often makes so wide a gap too narrow, by a few tenths of an eV or, in the widest, by over 2 eV, so levels may lie further from one edge or both than is given, and one just inside the true gap may be missed."]}, "run_times": {"this_property": ["Our DFT code, r²SCAN single point, 2 runs (12 atoms): 11 s (36 k-points) and 33 s (120 k-points) on 4 vCPUs (Intel Xeon 6975P-C).", "Our DFT code, r²SCAN single point with band energies, 2 runs (12 atoms): 13 s (60 k-points, bands at 4 k-points) and 25 s (36 k-points, bands at 106 k-points) on 4 vCPUs.", "Our DFT code, r²SCAN single point with band energies, 2 runs (12 atoms, 36 k-points): 9 s (bands at 45 k-points) and 24 s (bands at 53 k-points) on 16 vCPUs (AMD EPYC).", "Our DFT code, HSE06 single point with band energies (12 atoms, 36 k-points, bands at 3 k-points): 1.9 min on 32 vCPUs (AMD EPYC).", "Our DFT code, r²SCAN DFPT Γ-point phonons, permittivity and Born charges with their ground state (12 atoms, 48 k-points, further k-points of its own for the field's response): 46 s on 16 vCPUs (AMD EPYC).", "pydefect, finite-size charge corrections, 16 runs: 2 to 3 s each on 4 vCPUs (AMD EPYC), summing to 36 s.", "Its runs, timed or not, include those on the perfect crystal, and the semilocal search for the defect's structures."]}}